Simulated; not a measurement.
{"series": "A free film of polar orthorhombic (Pca2₁) ZrO2 with (101) faces, 8 layers of cations thick, at its crystal's own lattice, with 3 × (H2O taken up) on each face of the cell", "what_changes": "what cancels the polarisation's bound charge", "about": "These values are gathered from the members' own records, and the series may have further members that aren't given here. A pair of members is compared in the methods that have both. The methods disagree on it if two put it in opposite orders, each by more than any stated margin, and it's otherwise too close to tell if one is within that margin. Signs are counted likewise. A percentage is null where the mean size is within the margin. Agreement between methods doesn't show that they're right.", "quantities": [{"quantity": "the film's energy over the compound's usual crystal, against free H2O at 0 K, in meV per cation", "methods_and_checks": [{"for": ["nothing"], "about": "Single points, in VASP unless another code is named, on r²SCAN+rVV10 structures that the learned potential PET-MAD searched, at 0 K with static nuclei. One-shot HSE06 is HSE06's energy and levels on r²SCAN+rVV10's orbitals, without self-consistency. r²SCAN+rVV10's adsorption energies of water, with no vibrations, against 10 heats measured on oxides' powders: 39% off on average (our mark is 25%), and 10 are too large in size; the changes between them are 59% off (mark 50%), and 26 of 33 go the right way. This missed our marks. r²SCAN+rVV10's adsorption energies of water and ammonia, with no vibrations, against 6 from thermal desorption off single faces of TiO2 and MgO: 24% off on average (our mark is 25%), and 5 are too large in size; the changes between them are 40% off (mark 50%), and 6 of 6 go the right way. This met our marks. r²SCAN+rVV10's surface energies with water, against 7 measured on powders: 62% off on average (our mark is 25%), and 0 are too large in size; the changes between them are 92% off (mark 50%), and 13 of 17 go the right way. This missed our marks. A search with twice the effort, from another seed, found a lower form, by over 0.02 J/m², in 3 of 34 films with an ending or moved ions that keep their phase. The largest gain was 0.09 J/m², or 8% of their mean surface energy. The records give the forms so found, but a film with no such start may have missed as much."}, {"for": ["1 × (H⁺ taken off on the polarisation's positive face and H⁺ added on its negative one)"], "about": "Single points, in VASP unless another code is named, on r²SCAN+rVV10 structures that the learned potential PET-MAD searched, at 0 K with static nuclei. One-shot HSE06 is HSE06's energy and levels on r²SCAN+rVV10's orbitals, without self-consistency. It hasn't been checked against measurements. A search with twice the effort, from another seed, found a lower form, by over 0.02 J/m², in 3 of 34 films with an ending or moved ions that keep their phase. The largest gain was 0.09 J/m², or 8% of their mean surface energy. The records give the forms so found, but a film with no such start may have missed as much."}], "members": [{"member": "nothing", "note": "A film that we count as having left this phase is 0.31 J/m² lower in r²SCAN+rVV10. Its faces have over 11 μC/cm² of uncancelled charge. Any faces with which it leaves its phase are passed over, so its faces needn't be those that it has at other thicknesses. The bare film that its change counts from is only metastable, 0.24 J/m² over one that has left the phase, in r²SCAN+rVV10.", "r²SCAN+rVV10": 51.0, "r²SCAN": 49.0, "PBEsol": 37.8, "LDA": -53.0, "one-shot HSE06": 86.2}, {"member": "1 × (H⁺ taken off on the polarisation's positive face and H⁺ added on its negative one)", "note": "The bare film that its change counts from is only metastable, 0.24 J/m² over one that has left the phase, in r²SCAN+rVV10.", "r²SCAN+rVV10": 4.2, "r²SCAN": 6.1, "PBEsol": -1.9, "LDA": -86.9, "one-shot HSE06": 53.3}], "agreement": {"margin": 3.0, "all methods": {"on_each_member's_sign": {"agree": 0, "disagree": 2}, "on_each_pair's_order": {"agree": 1, "disagree": 0}}, "r²SCAN against r²SCAN+rVV10": {"on_each_member's_sign": {"agree": 2, "disagree": 0}, "on_each_pair's_order": {"agree": 1, "disagree": 0}, "mean_difference": -0.05, "mean_absolute_difference_as_percent_of_the_mean_size": 7.1, "mean_absolute_difference_in_changes_between_members_as_percent_of_their_mean_size": 8.3}, "PBEsol against r²SCAN+rVV10": {"on_each_member's_sign": {"agree": 1, "disagree": 0, "too_close_to_tell": 1}, "on_each_pair's_order": {"agree": 1, "disagree": 0}, "mean_difference": -9.65, "mean_absolute_difference_as_percent_of_the_mean_size": 35.0, "mean_absolute_difference_in_changes_between_members_as_percent_of_their_mean_size": 15.2}, "LDA against r²SCAN+rVV10": {"on_each_member's_sign": {"agree": 0, "disagree": 2}, "on_each_pair's_order": {"agree": 1, "disagree": 0}, "mean_difference": -97.6, "mean_absolute_difference_as_percent_of_the_mean_size": 353.4, "mean_absolute_difference_in_changes_between_members_as_percent_of_their_mean_size": 27.6}, "one-shot HSE06 against r²SCAN+rVV10": {"on_each_member's_sign": {"agree": 2, "disagree": 0}, "on_each_pair's_order": {"agree": 1, "disagree": 0}, "mean_difference": 42.1, "mean_absolute_difference_as_percent_of_the_mean_size": 152.7, "mean_absolute_difference_in_changes_between_members_as_percent_of_their_mean_size": 29.7}}}, {"quantity": "the film's gap, in eV", "methods_and_checks": ["Single points, in VASP unless another code is named, on r²SCAN+rVV10 structures that the learned potential PET-MAD searched, at 0 K with static nuclei. One-shot HSE06 is HSE06's energy and levels on r²SCAN+rVV10's orbitals, without self-consistency. The crystals' ionisation energies in HSE06, one-shot or self-consistent, against 9 from photoemission on oxides and GaN: 7% off on average (our mark is 10%), and 3 are too large in size; the changes between them are 71% off (mark 50%), and 24 of 27 go the right way. This missed our marks. A search with twice the effort, from another seed, found a lower form, by over 0.02 J/m², in 3 of 34 films with an ending or moved ions that keep their phase. The largest gain was 0.09 J/m², or 8% of their mean surface energy. The records give the forms so found, but a film with no such start may have missed as much. With hydrogen on the faces, the levels depend on which of several nearly tied arrangements is lowest. In 33 of our first 94 watered films with several forms, those within 0.1 eV of each other differed by over 0.5 eV in the vacuum's step, and by up to 1.9 eV, or 30% of an ionisation energy. One-shot gaps are wider than self-consistent ones by 10% in TiO2, 32% in CeO2, and within 5% of them in our other compounds that had both."], "members": [{"member": "nothing", "note": "A film that we count as having left this phase is 0.31 J/m² lower in r²SCAN+rVV10. Its faces have over 11 μC/cm² of uncancelled charge. Any faces with which it leaves its phase are passed over, so its faces needn't be those that it has at other thicknesses. The bare film that its change counts from is only metastable, 0.24 J/m² over one that has left the phase, in r²SCAN+rVV10.", "r²SCAN+rVV10": 3.0, "one-shot HSE06": 4.29}, {"member": "1 × (H⁺ taken off on the polarisation's positive face and H⁺ added on its negative one)", "note": "The bare film that its change counts from is only metastable, 0.24 J/m² over one that has left the phase, in r²SCAN+rVV10.", "r²SCAN+rVV10": 4.45, "one-shot HSE06": 5.39}], "agreement": {"margin": 0.05, "one-shot HSE06 against r²SCAN+rVV10": {"on_each_member's_sign": {"agree": 2, "disagree": 0}, "on_each_pair's_order": {"agree": 1, "disagree": 0}, "mean_difference": 1.11, "mean_absolute_difference_as_percent_of_the_mean_size": 29.9, "mean_absolute_difference_in_changes_between_members_as_percent_of_their_mean_size": 24.1}}}, {"quantity": "the vacuum's level beside the polarisation's negative face, over that beside its positive one, in eV", "methods_and_checks": ["Single points, in VASP unless another code is named, on r²SCAN+rVV10 structures that the learned potential PET-MAD searched, at 0 K with static nuclei. One-shot HSE06 is HSE06's energy and levels on r²SCAN+rVV10's orbitals, without self-consistency. It hasn't been checked against measurements. A search with twice the effort, from another seed, found a lower form, by over 0.02 J/m², in 3 of 34 films with an ending or moved ions that keep their phase. The largest gain was 0.09 J/m², or 8% of their mean surface energy. The records give the forms so found, but a film with no such start may have missed as much. With hydrogen on the faces, the levels depend on which of several nearly tied arrangements is lowest. In 33 of our first 94 watered films with several forms, those within 0.1 eV of each other differed by over 0.5 eV in the vacuum's step, and by up to 1.9 eV, or 30% of an ionisation energy."], "members": [{"member": "nothing", "note": "A film that we count as having left this phase is 0.31 J/m² lower in r²SCAN+rVV10. Its faces have over 11 μC/cm² of uncancelled charge. Any faces with which it leaves its phase are passed over, so its faces needn't be those that it has at other thicknesses. The bare film that its change counts from is only metastable, 0.24 J/m² over one that has left the phase, in r²SCAN+rVV10.", "r²SCAN+rVV10": 2.38, "r²SCAN": 2.37, "PBEsol": 2.2, "LDA": 2.24}, {"member": "1 × (H⁺ taken off on the polarisation's positive face and H⁺ added on its negative one)", "note": "The bare film that its change counts from is only metastable, 0.24 J/m² over one that has left the phase, in r²SCAN+rVV10.", "r²SCAN+rVV10": 0.25, "r²SCAN": 0.25, "PBEsol": 0.27, "LDA": 0.3}], "agreement": {"margin": 0.05, "all methods": {"on_each_member's_sign": {"agree": 2, "disagree": 0}, "on_each_pair's_order": {"agree": 1, "disagree": 0}}, "r²SCAN against r²SCAN+rVV10": {"on_each_member's_sign": {"agree": 2, "disagree": 0}, "on_each_pair's_order": {"agree": 1, "disagree": 0}, "mean_difference": -0.005, "mean_absolute_difference_as_percent_of_the_mean_size": 0.4, "mean_absolute_difference_in_changes_between_members_as_percent_of_their_mean_size": 0.5}, "PBEsol against r²SCAN+rVV10": {"on_each_member's_sign": {"agree": 2, "disagree": 0}, "on_each_pair's_order": {"agree": 1, "disagree": 0}, "mean_difference": -0.08, "mean_absolute_difference_as_percent_of_the_mean_size": 7.6, "mean_absolute_difference_in_changes_between_members_as_percent_of_their_mean_size": 9.4}, "LDA against r²SCAN+rVV10": {"on_each_member's_sign": {"agree": 2, "disagree": 0}, "on_each_pair's_order": {"agree": 1, "disagree": 0}, "mean_difference": -0.045, "mean_absolute_difference_as_percent_of_the_mean_size": 7.2, "mean_absolute_difference_in_changes_between_members_as_percent_of_their_mean_size": 8.9}}}, {"quantity": "the polar shift in the film's middle, as a percentage of the crystal's", "methods_and_checks": ["Single points, in VASP unless another code is named, on r²SCAN+rVV10 structures that the learned potential PET-MAD searched, at 0 K with static nuclei. One-shot HSE06 is HSE06's energy and levels on r²SCAN+rVV10's orbitals, without self-consistency. It hasn't been checked against measurements. A search with twice the effort, from another seed, found a lower form, by over 0.02 J/m², in 3 of 34 films with an ending or moved ions that keep their phase. The largest gain was 0.09 J/m², or 8% of their mean surface energy. The records give the forms so found, but a film with no such start may have missed as much. With hydrogen on the faces, the levels depend on which of several nearly tied arrangements is lowest. In 33 of our first 94 watered films with several forms, those within 0.1 eV of each other differed by over 0.5 eV in the vacuum's step, and by up to 1.9 eV, or 30% of an ionisation energy."], "members": [{"member": "nothing", "note": "A film that we count as having left this phase is 0.31 J/m² lower in r²SCAN+rVV10. Its faces have over 11 μC/cm² of uncancelled charge. Any faces with which it leaves its phase are passed over, so its faces needn't be those that it has at other thicknesses. The bare film that its change counts from is only metastable, 0.24 J/m² over one that has left the phase, in r²SCAN+rVV10.", "r²SCAN+rVV10": 58.0}, {"member": "1 × (H⁺ taken off on the polarisation's positive face and H⁺ added on its negative one)", "note": "The bare film that its change counts from is only metastable, 0.24 J/m² over one that has left the phase, in r²SCAN+rVV10.", "r²SCAN+rVV10": 107.0}]}]}